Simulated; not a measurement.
{"series": "Scattering at W(100), with adsorbed oxygen", "what_changes": "its amount", "about": "These values are gathered from the members' own records, and the series may have further members that aren't given here. A pair of members is compared in the methods that have both. The methods disagree on it if two put it in opposite orders, each by more than any stated margin, and it's otherwise too close to tell if one is within that margin. Signs are counted likewise. A percentage is null where the mean size is within the margin. Agreement between methods doesn't show that they're right.", "quantities": [{"quantity": "drift_lost", "methods_and_checks": ["Plane-wave PAW DFT in the DFT code gave the probabilities with which the face reflects each Bloch state at the Fermi level of a half-infinite crystal into each other one. Boltzmann's equation then gave what that costs a current along the face, with the crystal's own band velocities and one mean free path for all states. Nothing is fitted. Structures were relaxed in r²SCAN (with rVV10 under a sheet), in cells about 1 nm wide, but for steps and ordered layers. A learned potential first relaxed any defects and roughness, and annealed or melted any cover that was laid at random, which may have ordered. All methods share those structures. Faces and their endings were chosen by their geometry, and not by their energies. drift_lost is 0 for a face that keeps every electron's velocity along it, and 1 for a diffuse one, and it passes 1 where electrons are turned back. One minus it is the specularity that gives a thick film the same resistivity under Fuchs' boundary condition on this crystal's own Fermi surface. That isn't the one that the free-electron formula would fit, nor the share that keeps its wavevector. The added resistivity times the thickness is for one such face on a film that is much thicker than the mean free path, and doesn't depend on that path. Both are means over the current's directions in the face, unless one is named. A point defect's cross-section is the rise in drift_lost over the flat bare face's, times the area for each defect. The atoms are frozen. Left out are roughness on scales beyond the cell, any conduction by surface states or by a covering layer itself, collisions while an electron lingers at the face, and a thin film's own quantised bands. This method missed its lab check. The main method differed from 14 measured rises in resistivity of thin single-crystal films, of 6 elemental metals, by a factor of 1.8 on average (all too low), with a guessed roughness or cover and the other face diffuse. In the one magnet it was over fourfold too low. It differed from 12 measured effects of covering or roughening a face by a factor of 2.0 on average, and on differences between one metal's covers did hardly better than predicting none. Nearly all of those measurements are from one laboratory. No compound has a firm check. Earlier calculations of scattering at faces missed too. For adsorbates in eight small cells, a cutoff of 570 eV, a thicker slab and a denser self-consistent mesh each moved drift_lost by at most 1.5%, four times the summed k-points by at most 3% (but one bare face's by 7%), and a deeper and finer relaxation by at most 6%. Cells 1.5 times as wide moved it by at most 3% for four rough faces and by +13% for an oxidised one, and raised four lone adsorbates' cross-sections by 0 to 23%. A smearing of 0.2 eV can itself change a face's reflections. Quantum wave packets, in tight-binding models fitted to DFT, were run on wide unrelaxed films 4 to 10 nm thick, with a lifetime of 15 fs. Their rise over the bulk's resistivity was the following multiple of this model's for the same finite film: 1.07 to 1.4 for rough Cu(111) and Cu(100), 1.4 to 1.6 for rough Rh(111), 1.6 to 2.4 for rough Mo(100), 0.8 to 0.9 for flat Cu(111), 1.2 to 1.3 for flat Rh(111), and 1.6 to 1.9 for flat Mo(100). On flat Cu(100) they gave a rise of 2 to 4%, where this model gives under 0.5%."], "members": [{"member": "flat and bare", "note": "In this cell the flat bare face is reconstructed, with its outermost atoms 0.27 Å rms off the crystal's period. It may differ in another cell or when warm.", "r²SCAN": 0.427, "PBEsol": 0.479, "LAK": 0.361, "PBEsol+SOC": 0.421}, {"member": "one adsorbed O in the cell", "note": "It has one in each 161 Å². In this cell the flat bare face is reconstructed, with its outermost atoms 0.27 Å rms off the crystal's period. It may differ in another cell or when warm.", "r²SCAN": 0.549, "PBEsol": 0.575, "LAK": 0.513, "PBEsol+SOC": 0.529}, {"member": "about 4 O atoms on each nm², laid at random and annealed", "note": "In this cell the flat bare face is reconstructed, with its outermost atoms 0.27 Å rms off the crystal's period. It may differ in another cell or when warm.", "r²SCAN": 0.765, "PBEsol": 0.766, "LAK": 0.8, "PBEsol+SOC": 0.722}, {"member": "about 8 O atoms on each nm², laid at random and annealed", "note": "In this cell the flat bare face is reconstructed, with its outermost atoms 0.27 Å rms off the crystal's period. It may differ in another cell or when warm. Its two samples' drift_lost differs by 0.09.", "r²SCAN": 0.778, "PBEsol": 0.766, "LAK": 0.821, "PBEsol+SOC": 0.722}, {"member": "about 16 O atoms on each nm², laid at random and annealed", "note": "In this cell the flat bare face is reconstructed, with its outermost atoms 0.27 Å rms off the crystal's period. It may differ in another cell or when warm.", "r²SCAN": 0.708, "PBEsol": 0.712, "LAK": 0.745, "PBEsol+SOC": 0.674}], "agreement": {"margin": 0.02, "all methods": {"on_each_member's_sign": {"agree": 5, "disagree": 0}, "on_each_pair's_order": {"agree": 9, "disagree": 0, "too_close_to_tell": 1}}, "PBEsol against r²SCAN": {"on_each_member's_sign": {"agree": 5, "disagree": 0}, "on_each_pair's_order": {"agree": 9, "disagree": 0, "too_close_to_tell": 1}, "mean_difference": 0.0142, "mean_absolute_difference_as_percent_of_the_mean_size": 2.9, "mean_absolute_difference_in_changes_between_members_as_percent_of_their_mean_size": 16.7}, "LAK against r²SCAN": {"on_each_member's_sign": {"agree": 5, "disagree": 0}, "on_each_pair's_order": {"agree": 9, "disagree": 0, "too_close_to_tell": 1}, "mean_difference": 0.0026, "mean_absolute_difference_as_percent_of_the_mean_size": 6.7, "mean_absolute_difference_in_changes_between_members_as_percent_of_their_mean_size": 31.7}, "PBEsol+SOC against r²SCAN": {"on_each_member's_sign": {"agree": 5, "disagree": 0}, "on_each_pair's_order": {"agree": 9, "disagree": 0, "too_close_to_tell": 1}, "mean_difference": -0.0318, "mean_absolute_difference_as_percent_of_the_mean_size": 4.9, "mean_absolute_difference_in_changes_between_members_as_percent_of_their_mean_size": 13.4}}}]}